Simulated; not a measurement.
{"formula": "SrAg2Al2", "space_group": "I4/mmm", "property": "relaxed structure and formation energy", "method": {"name": "r²SCAN", "program": "dft", "known_error": "On alloys and other crystals with few anions or none in our tests, it missed measured formation enthalpies by 0.05 eV per atom and volumes by 1.5% on average. Its competing phases and elements may have used any of our builds. Put on one zero, their energies agreed within 0.13 meV per atom in nine of ten, but about one magnetic run in fifty ended in another state."}, "notes": ["A learned potential took the relaxation's first steps, and DFT finished it. No distortion of lower symmetry was looked for, except any that an order of spins or orbitals brings, so the crystal may be unstable against one.", "The hull is built from a list of measured and predicted phases of these elements, in the same method. Most of those were relaxed by a learned potential and then loosely by DFT, which in a few left the potential's cell as it was.", "In our tests the cohesive energies of 22 transition metals missed by 0.4 eV per atom on average, and a compound carries its elements' errors in proportion.", "The states at the Fermi level are averaged over about 0.1 eV.", "The formation energy is relative to fcc Sr (ferromagnetic in r²SCAN, unlike the real metal; the moments lower that metal by about 8 meV per Sr atom), fcc Ag and fcc Al."], "values": {"formation_energy_eV_per_atom": -0.249, "energy_above_hull_meV_per_atom": 49, "cohesive_energy_eV_per_atom": 3.19, "band_gap_eV": 0.0, "states_at_fermi_level_per_eV_per_atom": 0.47, "unenhanced_sommerfeld_coefficient_mJ_per_K2_per_mol_of_atoms": 1.1, "density_g_per_cm3": 5.37, "volume_Å3_per_atom": 22.11, "magnetic_order": "none", "dimensions_of_bonding": 3, "is_polar": false, "nearest_neighbours_Å": {"Ag–Al": 2.63, "Sr–Ag": 3.4}, "neighbours": {"Sr": "8 Ag at 3.40 Å and 8 Al at 3.63 Å", "Ag": "4 Al at 2.63 Å, 1 Ag at 2.85 Å and 4 Sr at 3.40 Å", "Al": "4 Ag at 2.63 Å, 4 Al at 3.09 Å and 4 Sr at 3.63 Å [distorted cuboctahedron]"}, "lowest_mixture_of_other_formulas": [{"formula": "SrAg2Al3", "space_group": "P6/mmm", "share_of_atoms": 0.8, "formation_energy_eV_per_atom": -0.302, "structure_is_from": "Alexandria"}, {"formula": "SrAg2", "space_group": "Imma", "share_of_atoms": 0.2, "formation_energy_eV_per_atom": -0.287, "structure_is_from": "the Materials Project"}], "energy_above_that_mixture_meV_per_atom": 49}, "structure": {"cell": {"a": 4.366, "c": 11.599}, "sites": [["Sr", "2a", 0, 0, 0], ["Ag", "4e", 0, 0, 0.3772], ["Al", "4d", 0, 0.5, 0.25]], "relaxed_in": "r²SCAN", "before_relaxation": {"source": "a calculated one from the Open Quantum Materials Database", "space_group": "I4/mmm", "cell": {"a": 4.377, "c": 11.612}, "sites": [["Sr", "2a", 0, 0, 0], ["Ag", "4e", 0, 0, 0.3773], ["Al", "4d", 0, 0.5, 0.25]]}}, "notes_on_the_results": {"notes": ["Another structure of this formula, one built by analogy with a form of SrAu₂Al₂, in space group P4/nmm, lies 3 meV per atom below the crystal, which counts as a tie, and has nearly the same volume.", "No lower state came from starting with parallel spins."]}, "run_times": {"relaxation_and_ground_state": ["The learned potential PET-MAD, first guess at the structure, which DFT may not use (5 atoms): 10 s on 4 vCPUs (AMD EPYC).", "r²SCAN single point, 5 runs (5 atoms): from 6 s (100 k-points, spin-polarised) to 16 s (864 k-points) on 4 vCPUs, summing to 51 s.", "r²SCAN relaxation (5 atoms, 400 k-points, 4 steps): 9 s on 4 vCPUs (AMD EPYC).", "r²SCAN relaxation (5 atoms, 864 k-points, 4 steps): 6 s on 16 vCPUs (Intel Xeon).", "r²SCAN single point with band energies (5 atoms, 400 k-points, bands at 184 k-points): 19 s on 4 vCPUs (Intel Xeon).", "Together these used 7.5 vCPU-minutes."]}}